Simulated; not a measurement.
{"formula": "Hg2NiTeO6", "space_group": "R-3", "property": "relaxed structure and formation energy", "method": {"name": "r²SCAN+U (U = 2.4 eV on Ni)", "program": "our DFT code", "known_error": "On oxides and halides with a U in our tests, it missed measured formation enthalpies by 0.03 eV per atom and volumes by 1% on average. Its competing phases and elements may have used any of our builds. Put on one zero, their energies agreed within 0.13 meV per atom in nine of ten, but about one magnetic run in fifty ended in another state."}, "notes": ["A learned potential took the relaxation's first steps, and DFT finished it. No distortion of lower symmetry was looked for, except any that an order of spins or orbitals brings, so the crystal may be unstable against one.", "The values with spin–orbit coupling rest on a further run, with no atom moved and the spins started along c. All the others leave it out. In our tests on six compounds, our DFT code and VASP differed by 0.01 eV per atom on average in the coupling's effect on the formation energy.", "The hull is built from a list of measured and predicted phases of these elements, in the same method. Most of those were relaxed by a learned potential and then loosely by DFT, which in a few left the potential's cell as it was.", "The energies of the metals with a U, and of O₂, F₂ and Cl₂, each have a shift that is fitted to measured formation enthalpies.", "Through its 9 O, Hg shares faces with 1 Ni and 1 Te, edges with 6 Hg, 3 Ni and 3 Te, and corners with 6 Hg. Through its 6 O, Ni shares faces with 2 Hg, edges with 6 Hg, and corners with 6 Te. Through its 6 O, Te shares faces with 2 Hg, edges with 6 Hg, and corners with 6 Ni.", "Our list of phases has no other structure of this formula, so none was compared.", "Its gap is called direct or indirect in the zone of the magnetic cell, which is twice as large as the crystal's primitive cell and folds its bands.", "In our tests on oxides of divalent Mn or Ni, the gap in r²SCAN with a U was mostly too narrow, by up to 1.8 eV.", "r²SCAN+U can choose the wrong magnetic order, or give one to a crystal that really has none."], "structure": {"cell": {"a": 5.495, "c": 13.645}, "sites": [["Hg", "6c", 0, 0, 0.25], ["Ni", "3a", 0, 0, 0], ["Te", "3b", 0, 0, 0.5], ["O", "18f", 0.0171, 0.4135, 0.2481]], "relaxed_in": "r²SCAN+U (U = 2.4 eV on Ni)", "before_relaxation": {"source": "a calculated one from the Alexandria database", "space_group": "R-3", "cell": {"a": 5.569, "c": 13.842}, "sites": [["Hg", "6c", 0, 0, 0.2498], ["Ni", "3a", 0, 0, 0], ["Te", "3b", 0, 0, 0.5], ["O", "18f", 0.0168, 0.413, 0.2482]]}}, "values": {"formation_energy_eV_per_atom": -0.913, "energy_above_hull_meV_per_atom": 39, "band_gap_eV": 0.83, "gap_is_direct": true, "least_direct_gap_eV": 0.83, "density_g_per_cm3": 9.54, "volume_Å3_per_atom": 11.89, "magnetic_order": "antiferromagnetic", "kind_of_order_is_decided_in_this_method": true, "net_moment_μB_per_formula_unit": 0.0, "formation_energy_with_spin_orbit_eV_per_atom": -0.9, "band_gap_with_spin_orbit_eV": 0.76, "dimensions_of_bonding": 3, "is_polar": false, "nearest_neighbours_Å": {"Te–O": 1.94, "Ni–O": 2.1, "Hg–O": 2.23}, "neighbours": {"Hg": "9 O (3 at 2.23, 3 at 2.80 and 3 at 2.85 Å) [HgO₃ trigonal plane; 3 more O at 3.27 Å]", "Ni": "6 O at 2.10 Å [NiO₆ octahedron]", "Te": "6 O at 1.94 Å [TeO₆ octahedron]", "O": "1 Te at 1.94 Å, 1 Ni at 2.10 Å and 3 Hg (1 at 2.23, 1 at 2.80 and 1 at 2.85 Å)"}, "shortest_distances_of_other_pairs_Å": {"Hg–Ni": 3.37, "Hg–Hg": 3.9}, "lowest_mixture_of_other_formulas": [{"formula": "Hg3TeO6", "space_group": "Ia-3", "share_of_atoms": 0.667, "formation_energy_eV_per_atom": -0.797, "structure_is_from": "the Materials Project"}, {"formula": "Ni3TeO6", "space_group": "R3", "share_of_atoms": 0.333, "formation_energy_eV_per_atom": -1.263, "structure_is_from": "the Materials Project"}], "energy_above_that_mixture_meV_per_atom": 39}, "notes_on_the_results": {"notes": ["The formation energy is relative to solid Hg, Ni's fitted energy, trigonal Te and O₂'s fitted energy.", "The relaxed crystal is itself among the listed phases, one from Alexandria.", "Occupations of the d shells' natural orbitals, out of 1 for each spin, with U = 2.4 eV on Ni: Ni, majority 1.00 × 3, 0.99 × 2 and minority 1.00 × 3, 0.12 × 2."]}, "run_times": {"relaxation_and_ground_state": ["The learned potential PET-OMat, first guess at the structure, which DFT may not use (10 atoms): 7 s on 4 vCPUs (AMD EPYC).", "Our DFT code, r²SCAN+U single point, 3 runs (10 atoms, spin-polarised): from 7 s (4×4×4 k-mesh) to 17 s (400 k-points) on 4 vCPUs, summing to 39 s.", "Our DFT code, r²SCAN+U single point (20 atoms, 200 k-points, spin-polarised): 15 s on 16 vCPUs (AMD EPYC).", "Our DFT code, r²SCAN+U relaxation (10 atoms, 162 k-points, spin-polarised, 6 steps): 31 s on 4 vCPUs (Intel Xeon Platinum 8488C).", "Our DFT code, r²SCAN+U single point, 3 runs (10 atoms, light settings): from 6 s (162 k-points) to 10 s (6×6×6 k-mesh, spin-polarised) on 4 vCPUs (Intel Xeon), summing to 25 s.", "Our DFT code, r²SCAN+U single point, 3 runs (20 atoms, spin-polarised, light settings): from 5 s (81 k-points) to 10 s (108 k-points) on 16 vCPUs, summing to 22 s.", "Our DFT code, r²SCAN+U single point with band energies (20 atoms, 200 k-points, bands at 274 k-points, spin-polarised): 60 s on 16 vCPUs (Intel Xeon).", "Our DFT code, r²SCAN+U single point with band energies, 2 runs (20 atoms, spin-polarised): 30 s (60 k-points, bands at 11 k-points) and 2.0 min (200 k-points, bands at 7 k-points) on 4 vCPUs (Intel Xeon).", "Our DFT code, r²SCAN+U+SOC single point with band energies (20 atoms, 60 k-points, bands at 11 k-points): 3.5 min on 16 vCPUs (AMD EPYC).", "Together these used 99 vCPU-minutes."]}}